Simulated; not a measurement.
{"formula": "BiVO4", "space_group": "I4_1/a", "property": "the paramagnet's gap, local moments and mass enhancement, from its d electrons' repulsion", "method": {"name": "DFT+DMFT, starting from the crystal as relaxed in r²SCAN", "program": "w2dynamics 1.1.5; Quantum ESPRESSO 7.5; TRIQS 4.0.2", "settings": {"double_counting": "following", "kelvin": 600, "anion_u": true}, "run_in": "r²SCAN+DMFT at 600 K", "by_quantity": ["band gap: r²SCAN+DMFT at 600 K, paramagnetic"], "in_general": "Dynamical mean-field theory solves open d shells' density–density repulsion by quantum Monte Carlo, without magnetic order, spin–orbit coupling or correlations between atoms. It starts from DFT, with a fixed U lowering anions' p levels. U is from linear response (±0.5 eV), and J 70% of the atom's. Gaps are mostly within 1 eV of measurement (Fe₂O₃'s is nearly doubled), γ within about threefold. Some Mott insulators stay metallic. Its bands are r²SCAN's, or PBEsol's if that loop fails, lets a d count run away or loses a high spin. In our tests its gaps on r²SCAN's and PBEsol's bands differed by up to about 0.8 eV, either way. On r²SCAN's its γ was lower in 9 of 10 metals, typically by 15%, and so further below measurement in 8. On r²SCAN's bands over a third of the high-spin oxides of Mn, Fe and Co didn't settle, and so got no values. On PBEsol's, the fluoride MnF₂'s gap is 2 to 4 eV too narrow. Quantum ESPRESSO gives the bands and U. TRIQS gives the orbitals and lattice sums, and w2dynamics the Monte Carlo, which TRIQS repeats. Our own scripts run the loop, fit the self-energy, and derive gaps, masses and γ.", "caveats": ["A broad band may give none, though it holds many states. The gap is found from a self-energy that is continued from imaginary frequencies, so gaps that differ by under about 0.4 eV may differ only by noise.", "Hund's coupling, the double counting and the use of a U on anions were chosen here to suit measured gaps, masses and heat capacities, perhaps including this crystal's."]}, "notes": ["DFT+DMFT of the paramagnet at 600 K, by w2dynamics and TRIQS on Quantum ESPRESSO's r²SCAN bands without spin (with a GGA's pseudopotentials). The p levels are lowered by a fixed U, from linear response in other compounds: 8 eV on O. The d shells have U from linear response in PBEsol and J at 70% of the free atom's: 5.3 and 0.64 eV for V."], "values": {"paramagnet's_state_by_DMFT_(insulator_semimetal_bad_metal_damped_metal_or_Fermi_liquid)": "insulator", "paramagnet's_gap_by_DMFT_in_eV": 3.0, "magnetic_ions'_share_of_the_states_at_the_poorer_edge_of_the_gap_by_DMFT_taken_as_0_if_there_is_no_gap_or_a_wide_band_sets_it_in_%": 0, "mass_enhancement_by_DMFT": null, "electronic_heat_capacity_coefficient_γ_by_DMFT_per_formula_unit_in_mJ/(mol_K²)": null, "paramagnet's_largest_lasting_local_moment_along_one_axis_by_DMFT_in_μB": 0, "largest_instantaneous_local_moment_along_one_axis_by_DMFT_in_μB": 1.46}, "structure": {"origin_choice": 2, "cell": {"a": 5.121, "c": 11.624}, "sites": [["Bi", "4a", 0, 0.25, 0.125], ["V", "4b", 0, 0.25, 0.625], ["O", "16f", 0.1391, -0.001, 0.2963]], "relaxed_in": "r²SCAN", "starting_structure": "a calculated one from the Materials Project"}, "notes_on_the_results": {"notes": ["The paramagnet is an insulator, with a gap of 3.0 eV, where the bands have a gap of 2.9 eV. In their nearest 0.5 eV, the main bodies of states are 5% V d on the filled side and 74% V d on the empty one.", "V's d shell holds 2.54 electrons with its share of the bonds (2.75 in the bands), and that number fluctuates by ±1.02. Electrons in each orbital, lowest level first (x lies along a, and z at right angles to a and b): e (dz²) 0.44; e 0.45; t₂ (dxz and dyz) 0.54 × 2; t₂ 0.56.", "V's moment is 1.46 μB at any instant, as a root mean square along one axis, and 0.00 μB of that lasts rather than being screened. Its d states peak at about −4.6, +2.0 and +3.5 eV from the middle of the gap. Peaks that lie over 1 eV away are rough, and may merge. A broad band may give none, though it holds many states. The gap is found from a self-energy that is continued from imaginary frequencies, so gaps that differ by under about 0.4 eV may differ only by noise."]}, "run_times": {"this_calculation": ["Quantum ESPRESSO, DFPT@PBEsol linear-response Hubbard U with its ground state (12 atoms, 1 perturbed atom, coarse k- and q-meshes): 6.3 min on 16 vCPUs (AMD EPYC)."]}}